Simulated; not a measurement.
{"formula": "Ca2MnNpO6", "space_group": "R-3", "property": "Mössbauer parameters", "of": {"nucleus": "237Np"}, "method": {"name": "r²SCAN", "program": "dft", "known_error": "In our tests its isomer shifts missed 6 measured ones by 6 mm/s on average, of a range of 92."}, "notes": ["The parameters are for atoms at rest. They are calculated with harder PAW data than usual. Velocities are for the γ ray of 59.54 keV. They are calculated without the U, on the structure and in the magnetic order that r²SCAN+U gave. The coupling is eQVzz, for the ground level's tabulated quadrupole moment Q of +3886 mb (Stone, IAEA, INDC(NDS)-0833, 2021).", "The isomer shift is against NpAl₂, from the density at the nucleus by a straight line that is fitted to the measured shifts of 6 sites. So few sites, of which only one is in a metal, make the known error itself unsure. The one of Np(VI) was missed by 16 mm/s when it was left out of the fit. We haven't compared this nucleus's calculated couplings with measured ones.", "Spin–orbit coupling is left out, which can move the gradients at and beside Np. In our tests it moved some heavy elements' by next to nothing, and Bi's in Bi₂Se₃ by over half.", "The gradients are those of the magnetic state, whose order, uneven filling of the orbitals or slight distortion can give a site a gradient or an asymmetry that the structure's symmetry forbids.", "The remaining notes are on the crystal's structure and ground state.", "The ground state's moments on neptunium are the spins alone, without the orbital moments that spin–orbit coupling brings. The real moments on neptunium, and their order, may be quite different, or they may vanish.", "In our tests on oxides, the gap in r²SCAN with a U missed measured ones by 0.5 eV on average, and was about as often too wide as too narrow.", "r²SCAN+U can choose the wrong magnetic order, or give one to a crystal that really has none."], "caution": "The crystal's structure or ground state is in some doubt; see the notes after the results.", "structure": {"cell": {"a": 5.735, "c": 13.953}, "sites": [["Ca", "6c", 0, 0, 0.2293], ["Mn", "3a", 0, 0, 0], ["Np", "3b", 0, 0, 0.5], ["O", "18f", 0.0039, 0.4045, 0.7546]], "relaxed_in": "r²SCAN+U (U = 1.7 eV on Mn and 1 eV on Np)", "starting_structure": "a calculated one from the Alexandria database"}, "values": {"sites": {"Np": {"isomer_shift_mm_per_s": -56, "quadrupole_coupling_mm_per_s": null}}}, "ground_state": {"method": "r²SCAN+U", "program": "dft", "energy_above_hull_meV_per_atom": 82, "magnetic_order": "ferromagnetic"}, "notes_on_the_results": {"notes": ["At Np the calculation gives a quadrupole coupling eQVzz of +67.20 mm/s, from Vzz = +34.3 along c and η = 0, with Vzz in 10²¹ V/m².", "No quadrupole coupling is given as a value, since the f shell may be partly filled, and this calculation can't be relied on for which of its orbitals are filled.", "No hyperfine field is given, since at Np it usually comes mostly from the 5f electrons' orbital moment, which needs spin–orbit coupling.", "The remaining notes are on the crystal's structure and ground state.", "The electrons with a U may settle in several states, and this is the lowest that a search found in this cell."]}, "run_times": {"this_property": ["r²SCAN single point (10 atoms, 4×4×4 k-mesh, spin-polarised): 24 s on 4 vCPUs (Intel Xeon).", "r²SCAN single point (10 atoms, 7×7×7 k-mesh, spin-polarised): 27 s on 16 vCPUs (Intel Xeon).", "r²SCAN single point with electric field gradients (10 atoms, 7×7×7 k-mesh, spin-polarised, 800 eV cutoff): 31 s on 16 vCPUs (Intel Xeon).", "Together these used 17 vCPU-minutes."]}}